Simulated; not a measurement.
{"formula": "Hf3Zr3GaBi2", "space_group": "P-62m", "property": "optical response and colour of a metal", "method": {"name": "r²SCAN", "program": "dft", "known_error": "In our tests on 21 metals, its reflectance near 633 nm missed the measured one by 4 percentage points in the median, but by 19 to 28 in copper, TiN and AuAl₂, and in an earlier test by 38 in VN."}, "notes": ["The spectrum is that of independent particles, without local fields or spin–orbit coupling. The free electrons' damping isn't calculated, but taken as 0.1 eV. The transitions between bands are smeared by 0.1 eV, and their lifetimes, which would smooth peaks and dips, are left out.", "A reflectance is a flat surface's at normal incidence, and the colour is that of its mirror reflection in daylight. They and ε are means over polarisations. The film is free-standing and has that mean ε, and the sunlight is AM1.5G. The sphere is far smaller than the wavelength, and a value for a range is a mean over photon energy. The dip is the lowest clear local minimum from 390 to 750 nm, and its place is only rough.", "The lowest plasmon is taken as the first energy at which ε₁ rises through zero with an ε₂ under 2, or under 5 if that zero is sharp. The strongest peak of energy loss can lie far higher. Over 8 eV ε₁ often grazes zero, so the plasmon can be many eV wide, and another zero could have counted. Its energy hasn't been tested against measurement."], "structure": {"cell": {"a": 7.677, "c": 3.958}, "sites": [["Hf", "3f", 0.3901, 0, 0], ["Zr", "3g", 0.7598, 0, 0.5], ["Ga", "1a", 0, 0, 0], ["Bi", "2d", "1/3", "2/3", 0.5]], "relaxed_in": "r²SCAN", "starting_structure": "a calculated one from the Open Quantum Materials Database"}, "values": {"unscreened_plasma_energy_of_free_electrons_eV": 1.98, "least_unscreened_plasma_energy_over_polarisations_eV": 1.37, "polarisation_of_plasmon_and_onset": "along c", "lowest_plasmon_eV": 17.01, "interband_onset_eV": null, "reflectance_percent": {"450 nm": 41, "550 nm": 50, "633 nm": 57, "650 nm": 56}, "permittivity_at_633_nm": {"ε1": 1.0, "ε2": 25}, "dip_in_reflectance": {"wavelength_nm": 470, "reflectance_percent": 39}, "interband_ε2": {"0.5 eV": 31, "0.75 eV": 36, "1 eV": 35, "1.25 eV": 35, "1.5 eV": 29, "2 eV": 24, "3 eV": 14, "5 eV": 8.7}, "colour_CIELAB": {"L*": 76, "a*": 4, "b*": 11, "C*": 12}, "sunlight_absorbed_by_an_opaque_piece_percent": 47, "daylight_through_a_10_nm_film_percent": 27, "width_of_hyperbolic_range_eV": 0.0, "absorption_of_a_small_sphere_in_water_um2_per_um3": {"400 to 700 nm": 14, "700 to 1350 nm": 4.0}, "mean_interband_ε2_from_800_to_2500_nm": 33}, "ground_state": {"method": "r²SCAN", "program": "dft", "energy_above_hull_meV_per_atom": 94, "magnetic_order": "none"}, "notes_on_the_results": {"notes": ["The free electrons' plasma energy is 1.98 eV (1.4 across c and 2.8 along c). The plasmon is given for light polarised along c, where the crystal conducts best. That polarisation's ε₁ first rises through zero at 0.49 eV, but with an ε₂ of 31 that is too damped to count as a plasmon. The lowest zero that is sharp, or has little loss, is the plasmon at 17.01 eV.", "Up to 8 eV, the mean ε₂ of the transitions between bands has local peaks of 35 at 1.1 eV and 16 at 3.8 eV. For light polarised along c, the ε₂ of the transitions between bands is already over 1 at 0.3 eV, the lowest energy that is looked at, so no onset is given. A clear window, in which it stays under 1 just above the plasmon, is looked for only where the plasmon lies under 5 eV.", "Between 0.5 and 5 eV, a small sphere of it in water absorbs with its most prominent peak at 2.51 eV, where its cross-section for each volume is 18 μm² per μm³ and ε is 2.3 + 11i for the polarisation that absorbs most. By 5 eV that cross-section has risen further, to 57. The sphere's plasmon needs ε₁ near −3.5 and a small ε₂.", "From 1.97 eV to 2.34 eV, ε₁ is negative for one polarisation and positive for another, and that is the widest of several such stretches. But to count as hyperbolic it has to be larger in size than ε₂ in both, and no such range is 0.05 eV wide. Within that stretch it comes nearest at 2.28 eV, where ε is −1.9 + 13i across c and 2.3 + 15i along c.", "The remaining notes are on the crystal's structure and ground state.", "The crystal lies 94 meV per atom above another structure of this formula, one from OQMD in space group P-62m too but with its atoms arranged differently."]}, "run_times": {"this_property": ["r²SCAN single point with independent-particle optics (9 atoms, 396 k-points, 168 bands, k·p interpolation between the k-points): 3.3 min on 4 vCPUs (Intel Xeon)."]}}